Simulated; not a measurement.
{"formula": "AgBr", "space_group": "Fm-3m", "property": "the elastic constants, and the bulk, shear and Young's moduli", "method": {"name": "small strains, starting from the crystal as relaxed in r²SCAN", "program": "VASP 6.6.1", "run_in": "r²SCAN", "as_run": ["VASP strained the relaxed crystal, in r²SCAN."], "in_general": "The cell is strained slightly along each independent direction, its atoms are relaxed, and the elastic constants are read from the stresses, in the ground state's own method and magnetic order. The moduli are Hill's means for a dense polycrystal at 0 K. They say how a perfect crystal gives at first, and nothing of when it yields or breaks. Our DFT code, VASP or ABINIT gives the forces and stresses, and our own scripts fit the constants to them. Outside our DFT code they also relax the atoms, and they correct VASP's stress for its cutoff."}, "notes": ["VASP strained the relaxed crystal, in r²SCAN."], "structure": {"cell": {"a": 5.785}, "sites": [["Ag", "4a", 0, 0, 0], ["Br", "4b", 0.5, 0.5, 0.5]], "relaxed_in": "r²SCAN", "starting_structure": "a measured one from the Crystallography Open Database"}, "values": {"bulk_modulus_in_GPa": 45, "shear_modulus_in_GPa": 10, "Young's_modulus_in_GPa": 28}, "notes_on_the_results": {"notes": ["Elastic constants in GPa (atoms relaxed under strains of about 1%): C₁₁ = 66.5, C₁₂ = 34.8, C₄₄ = 7.4.", "A polycrystal, by Hill's mean: bulk modulus 45.4 GPa, shear modulus 10.1 GPa, Young's modulus 28.2 GPa, Poisson's ratio 0.40."]}, "run_times": {"this_calculation": ["The learned potential PET-OMat, finite-difference Hessian to precondition DFT's relaxation, 2 runs (2 atoms): 1 s each on 4 vCPUs (AMD EPYC).", "VASP, r²SCAN relaxation in a fixed cell for the elastic constants, 2 runs (2 atoms, 7×7×7 k-mesh, 1 step): 23 to 26 s each on 4 vCPUs (AMD EPYC).", "Together these used 3.4 vCPU-minutes."]}}